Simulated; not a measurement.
{"property": "hyperfine couplings of a paramagnetic defect, as ESR and ENDOR would see them", "host": "Hf₀.₅Zr₀.₅O₂ in hafnia's polar orthorhombic form, with Hf and Zr in alternate (001) planes", "formula": "HfZrO4", "defect": "Sr on a site of Hf next to Ta on a site of Hf", "symbol": "Sr_Hf–Ta_Hf", "charge": 0, "spin_S": "1/2", "method": "Every coupling is calculated by DFT, and not measured, in the plane-wave PAW program VASP 6.6.1 (a patched build), with the tensors as in Szász, Hornos, Marsman and Gali (Phys. Rev. B 88, 075202). Each is under its method's name: the screened hybrid HSE06; DD-PBE0, an unscreened hybrid with a share of 1/ε∞ = 0.205 of exact exchange (with ε∞ from r²SCAN in our DFT code); the meta-GGA r²SCAN; or the GGA PBEsol. With less exact exchange a trapped carrier tends to spread further. The cell has 144 sites, on r²SCAN's lattice from our DFT code, with the Γ point alone, a cutoff of 400 eV and the PAW files Hf_sv, O, Sr_sv_GW, Ta_sv_GW and Zr_sv_GW. The starting structure and the spin came from an earlier search over sites, shapes and spins, in r²SCAN and HSE06 in our DFT code. HSE06 relaxed it at that spin, aiming at forces under 0.05 eV/Å. Each method was then made self-consistent at that one structure and spin, from HSE06's orbitals. The contact term includes VASP's perturbative term for the core's polarisation at O, which VASP finds with a GGA's potential in every method. It leaves out the frozen core's polarisation at Hf, Sr, Ta and Zr. No quadrupole coupling is given for Ta and Hf, as the field gradient there depends too much on the PAW file or on spin–orbit coupling. The calculation is scalar-relativistic, with no spin–orbit coupling, and so has no g shift and no orbital term. It has no vibrations either. Nuclear spins, moments and abundances are from EasySpin's table, after Stone (IAEA INDC(NDS)-0658 and 0650).", "lab_check": "For nuclei other than transition-metal guests' own, the method passed its check against 73 measured couplings of 45 centres: HSE06's median error in a coupling's size was 7%, with 65 within 30%. DD-PBE0's was 7%, r²SCAN's 10% and PBEsol's 19%. HSE06's median error in 16 measured quadrupole couplings' sizes was 8%, and 58 of 71 centres had the point group of their source's model. Signs weren't checked, and many of the measured values were read from abstracts or from others' tables. Another 8 measured centres have no finished calculation.", "known_error": "In tests in HSE06 on a few centres, the largest coupling of the atom with the most spin changed by up to 7% in a cell twice as large (5 centres, in SiC, AlN, Si₃N₄ and HfO₂), by up to 3% with a higher cutoff and finer grids (9 centres), and by under 1% when relaxed further (10). In the first two of those tests, weaker couplings changed by up to 11% and 6%. All of those were at the Γ point. For five more centres in smaller cells of InGaZnO₄, In₂O₃ and ZnO, three of them at a mean-value point, the higher cutoff and finer grids changed none by over 4%. In narrower gaps the spin reaches further, and the errors are larger: for Se⁺ in Si, in PBEsol, 512 sites on a mesh changed the nearest Si's coupling by about 20%, and a weaker one by over a factor of two. Each PAW file was tested on a few small radicals or free ions, against all-electron X2C in PySCF in the same functional, with the coupling's operator by our own code. Each isotope below has VASP's error in a for the worst test with s-like spin, and for the worst with pure p or d spin, whose a comes from polarisation alone, where there was such a test. Those errors are percentages of the all-electron HSE06 value, and a positive one lies on the side away from zero. With p or d spin, much of r²SCAN's and PBEsol's difference from HSE06 in a is this error in the core's treatment, so b and the atoms' spins compare the functionals more fairly. The field gradients weren't tested in that way. Quadrupole couplings of B, Zn, Ga, Ge and In may be somewhat off. Searching 61 defects again, with three times the random moves, found a lower state at 7 of their 183 stable charges (4%).", "definitions": "Couplings are for H = S·A·I, with the state's whole spin S, and include the sign of the isotope's magnetic moment. The isotropic part a is the contact term. The axial part b is half of the dipolar principal value of largest size, so an axial tensor has a + 2b along its axis and a − b across it. At g = 2, 28.0 MHz splits a line by 1 mT. Vzz is the electric field gradient's principal value of largest size, and η is |Vxx − Vyy|/|Vzz|. In the methods other than HSE06, b and Vzz are from the principal values whose axes lie nearest to HSE06's. An atom's spin is the net spin, in electrons, of all the space that is nearer to it than to any other atom, so a vacancy's is shared among its neighbours. The parts by angular momentum are those within its PAW sphere, which misses much of a diffuse orbital and can take in some of a neighbour's. Places are in Å from the defect's middle. They and the axes are in the Cartesian frame of the primitive cell below. A small v is a vacancy.", "notes": ["In the search this charge was never the lowest, at any Fermi level in the gap, so it would be seen only out of equilibrium, as after light or irradiation.", "No a is given in r²SCAN for Ta. In the other methods it may be well off too, through the PAW file. ", "A small a of Zr is rough, and wasn't used in finding the point group. The couplings were calculated with VASP's fine grid doubled. "], "structure_in_HSE06": {"in_words": "One Sr lies on a 7-fold site of Hf, with 8 O at 2.32 to 3.05 Å. One Ta lies on a 7-fold site of Hf, with 7 O at 1.85 to 2.28 Å. Those two atoms are 3.79 Å apart.", "atoms_as_element_x_y_z_spin": ["Sr -1.39 -1.30 0.02 0.02", "Ta 1.39 1.30 -0.02 0.00", "O 0.61 -0.19 -0.81 0.00", "O 1.85 0.30 1.68 0.00", "O 2.34 2.60 -1.24 0.00", "O 0.03 2.24 1.20 0.00", "O 3.12 0.35 -0.65 0.00", "O 2.61 2.65 1.24 0.00", "O -0.22 2.30 -1.29 0.00", "O -2.82 -2.52 1.37 0.00", "O -2.24 0.72 -0.77 0.60", "O -0.71 -0.37 2.15 0.00", "O -0.09 -2.86 -1.34 0.00", "O -3.00 -2.53 -1.35 0.00", "O 0.01 -2.83 1.35 0.01", "O -2.86 2.65 -1.24 0.36"]}, "spin_on_all_atoms_by_element": {"HSE06": {"Hf": -0.02, "O": 1.0, "Sr": 0.02, "Ta": 0.0, "Zr": -0.01}, "DD-PBE0": {"Hf": -0.02, "O": 1.0, "Sr": 0.02, "Ta": 0.0, "Zr": -0.01}, "r²SCAN": {"Hf": -0.02, "O": 1.0, "Sr": 0.02, "Ta": 0.0, "Zr": -0.01}, "PBEsol": {"Hf": -0.01, "O": 0.99, "Sr": 0.02, "Ta": 0.0, "Zr": 0.0}}, "isotopes": {"⁸⁷Sr": {"I": "9/2", "γ/2π_MHz/T": -1.851, "Q_barn": 0.305, "natural_abundance_percent": 7.0, "tests_on_radicals": {"with s-like spin": {"all_electron_a_in_HSE06_MHz": -405, "VASP's_error_percent": {"HSE06": -2, "r²SCAN": 24, "PBEsol": -1}}, "VASP's_error_in_b_in_HSE06_percent": 8}}, "¹⁸¹Ta": {"I": "7/2", "γ/2π_MHz/T": 5.163, "Q_barn": 3.17, "natural_abundance_percent": 99.988, "tests_on_radicals": {"with pure d spin": {"all_electron_a_in_HSE06_MHz": -978, "VASP's_error_percent": {"HSE06": 28, "r²SCAN": 41, "PBEsol": 19}}}}, "¹⁷O": {"I": "5/2", "γ/2π_MHz/T": -5.774, "Q_barn": -0.0256, "natural_abundance_percent": 0.038, "tests_on_radicals": {"with s-like spin": {"all_electron_a_in_HSE06_MHz": -275, "VASP's_error_percent": {"HSE06": 3, "r²SCAN": 15, "PBEsol": 6}}, "with pure p spin": {"all_electron_a_in_HSE06_MHz": -58.8, "VASP's_error_percent": {"HSE06": 5, "r²SCAN": 69, "PBEsol": 19}}, "VASP's_error_in_b_in_HSE06_percent": 2}}, "¹⁷⁷Hf": {"I": "7/2", "γ/2π_MHz/T": 1.728, "Q_barn": 3.37, "natural_abundance_percent": 18.6, "tests_on_radicals": {"with pure d spin": "none", "with s-like spin": {"all_electron_a_in_HSE06_MHz": 511, "VASP's_error_percent": {"HSE06": 10, "r²SCAN": 10, "PBEsol": 12}}, "VASP's_error_in_b_in_HSE06_percent": -7}}, "⁹¹Zr": {"I": "5/2", "γ/2π_MHz/T": -3.975, "Q_barn": -0.176, "natural_abundance_percent": 11.22, "tests_on_radicals": {"with pure d spin": {"all_electron_a_in_HSE06_MHz": 241, "VASP's_error_percent": {"HSE06": 16, "r²SCAN": 58}}, "with s-like spin": {"all_electron_a_in_HSE06_MHz": -255, "VASP's_error_percent": {"HSE06": -12, "r²SCAN": -9, "PBEsol": -10}}, "VASP's_error_in_b_in_HSE06_percent": 0}}}, "about_the_shells": "No symmetry was imposed on the runs. The approximate point group has those of the crystal's operations that keep the nearby atoms within 0.07 Å (0.2 Å in a flexible network, if its bonds match), and the main spins and their couplings within 15%, in HSE06 or on a mesh if one was run. Spins and tensors are averaged over it, since the supercell and its k-point often have less symmetry than the defect. Where they split like nuclei by more than that, the group found is too low. A shell is the nuclei of one element that lie about as far from the defect's middle and whose principal values match within about 5% of the largest, by symmetry or by chance. Its values are their mean, and its place, neighbours and axis are those of one of them. Only the defect's own atoms, those with the most spin and the most strongly coupled are given, and none that lies nearly as close to the defect's image in the next cell. The values are for one frozen structure, whose spin can be gathered on fewer atoms than ESR finds. A real centre that hops or tunnels between like distortions shows their average, and one on another of the host's sites may differ.", "approximate_point_group": "C1", "shells": [{"nucleus": "⁸⁷Sr", "count": 1, "role": "the defect's own", "place_Å": "-1.39 -1.30 0.02", "from_the_nearest_atom_with_the_most_spin_Å": 2.33, "neighbours": "8 O at 2.32 to 3.05 Å", "spin_on_each_atom": {"HSE06": 0.021, "DD-PBE0": 0.021, "r²SCAN": 0.021, "PBEsol": 0.021}, "spin_in_its_sphere_in_HSE06": {"s": 0.008, "p": 0.013, "d": 0.013, "f": 0.003}, "isotropic_a_MHz": {"HSE06": -19.2, "DD-PBE0": -18.7, "r²SCAN": -24.3, "PBEsol": -14.4}, "axial_b_MHz": {"HSE06": -6.84, "DD-PBE0": -6.84, "r²SCAN": -6.93, "PBEsol": -6.85}, "principal_values_in_HSE06_MHz": [-32.9, -12.3, -12.3], "axis_of_b_in_HSE06": "-0.42 0.83 -0.38", "quadrupole_coupling_eQVzz/h_MHz": {"HSE06": -40.6, "DD-PBE0": -40.3, "r²SCAN": -40.9, "PBEsol": -37.7}, "η_in_HSE06": 0.92}, {"nucleus": "¹⁸¹Ta", "count": 1, "role": "the defect's own", "place_Å": "1.39 1.30 -0.02", "from_the_nearest_atom_with_the_most_spin_Å": 3.74, "neighbours": "7 O at 1.85 to 2.28 Å", "spin_on_each_atom": {"HSE06": 0.0, "DD-PBE0": 0.0, "r²SCAN": 0.0, "PBEsol": 0.0}, "isotropic_a_MHz": {"HSE06": -0.33, "DD-PBE0": -0.32, "PBEsol": -0.74}, "axial_b_MHz": {"HSE06": 0.12, "DD-PBE0": 0.12, "r²SCAN": 0.12, "PBEsol": 0.08}, "principal_values_in_HSE06_MHz": [-0.48, -0.42, -0.08], "axis_of_b_in_HSE06": "0.98 0.15 0.14"}, {"nucleus": "¹⁷O", "count": 1, "role": "the one with the most spin in HSE06", "place_Å": "-2.24 0.72 -0.77", "neighbours": "1 Hf at 2.08 Å, 1 O at 2.08 Å, 1 Zr at 2.10 Å and 1 Sr at 2.33 Å", "spin_on_each_atom": {"HSE06": 0.597, "DD-PBE0": 0.584, "r²SCAN": 0.559, "PBEsol": 0.499}, "spin_in_its_sphere_in_HSE06": {"s": 0.011, "p": 0.511}, "isotropic_a_MHz": {"HSE06": -55.3, "DD-PBE0": -51.0, "r²SCAN": -85.2, "PBEsol": -36.3}, "core's_part_of_a_in_HSE06_MHz": 82.8, "axial_b_MHz": {"HSE06": -96.5, "DD-PBE0": -94.5, "r²SCAN": -91.0, "PBEsol": -78.5}, "principal_values_in_HSE06_MHz": [-248, 41.7, 40.6], "axis_of_b_in_HSE06": "-0.19 0.97 -0.18", "quadrupole_coupling_eQVzz/h_MHz": {"HSE06": -10.0, "DD-PBE0": -9.73, "r²SCAN": -9.04, "PBEsol": -7.61}, "η_in_HSE06": 0.38}, {"nucleus": "¹⁷O", "count": 1, "place_Å": "-2.86 2.65 -1.24", "from_the_nearest_atom_with_the_most_spin_Å": 2.08, "neighbours": "1 O at 2.08 Å, 2 Zr at 2.20 to 2.33 Å and 2 Hf at 2.21 to 2.24 Å", "spin_on_each_atom": {"HSE06": 0.357, "DD-PBE0": 0.359, "r²SCAN": 0.355, "PBEsol": 0.345}, "spin_in_its_sphere_in_HSE06": {"s": 0.011, "p": 0.308}, "isotropic_a_MHz": {"HSE06": -74.7, "DD-PBE0": -70.2, "r²SCAN": -87.1, "PBEsol": -51.7}, "core's_part_of_a_in_HSE06_MHz": 50.5, "axial_b_MHz": {"HSE06": -59.0, "DD-PBE0": -59.2, "r²SCAN": -58.6, "PBEsol": -54.8}, "principal_values_in_HSE06_MHz": [-193, -15.9, -15.4], "axis_of_b_in_HSE06": "-0.32 0.93 -0.15", "quadrupole_coupling_eQVzz/h_MHz": {"HSE06": -5.41, "DD-PBE0": -5.46, "r²SCAN": -5.29, "PBEsol": -4.97}, "η_in_HSE06": 0.31}, {"nucleus": "¹⁷⁷Hf", "count": 1, "place_Å": "-4.04 1.31 0.07", "from_the_nearest_atom_with_the_most_spin_Å": 2.08, "neighbours": "7 O at 2.03 to 2.26 Å", "spin_on_each_atom": {"HSE06": -0.014, "DD-PBE0": -0.013, "r²SCAN": -0.013, "PBEsol": -0.009}, "spin_in_its_sphere_in_HSE06": {"s": -0.001, "p": -0.001, "d": -0.013}, "isotropic_a_MHz": {"HSE06": -25.8, "DD-PBE0": -24.4, "r²SCAN": -22.9, "PBEsol": -18.4}, "axial_b_MHz": {"HSE06": -0.82, "DD-PBE0": -0.81, "r²SCAN": -0.8, "PBEsol": -0.74}, "principal_values_in_HSE06_MHz": [-27.5, -25.8, -24.2]}, {"nucleus": "⁹¹Zr", "count": 1, "place_Å": "-4.29 3.67 -2.55", "from_the_nearest_atom_with_the_most_spin_Å": 4.01, "neighbours": "7 O at 2.03 to 2.29 Å", "spin_on_each_atom": {"HSE06": 0.009, "DD-PBE0": 0.009, "r²SCAN": 0.008, "PBEsol": 0.01}, "spin_in_its_sphere_in_HSE06": {"s": 0.002, "p": 0.003, "d": 0.003}, "isotropic_a_MHz": {"HSE06": -15.9, "DD-PBE0": -15.9, "r²SCAN": -14.2, "PBEsol": -11.2}, "axial_b_MHz": {"HSE06": -5.12, "DD-PBE0": -5.27, "r²SCAN": -5.49, "PBEsol": -5.86}, "principal_values_in_HSE06_MHz": [-26.2, -10.9, -10.7], "axis_of_b_in_HSE06": "0.77 -0.25 0.58", "quadrupole_coupling_eQVzz/h_MHz": {"HSE06": 23.1, "DD-PBE0": 23.1, "r²SCAN": 22.6, "PBEsol": 22.9}, "η_in_HSE06": 0.48}, {"nucleus": "⁹¹Zr", "count": 1, "place_Å": "-1.58 1.33 -2.67", "from_the_nearest_atom_with_the_most_spin_Å": 2.1, "neighbours": "7 O at 2.01 to 2.33 Å", "spin_on_each_atom": {"HSE06": -0.013, "DD-PBE0": -0.012, "r²SCAN": -0.012, "PBEsol": -0.008}, "spin_in_its_sphere_in_HSE06": {"s": -0.003, "p": -0.001, "d": -0.01}, "isotropic_a_MHz": {"HSE06": 15.1, "DD-PBE0": 13.8, "r²SCAN": 12.4, "PBEsol": 10.8}, "axial_b_MHz": {"HSE06": 0.87, "DD-PBE0": 0.82, "r²SCAN": 0.77, "PBEsol": 0.65}, "principal_values_in_HSE06_MHz": [16.8, 14.8, 13.6], "axis_of_b_in_HSE06": "0.78 -0.45 -0.43", "quadrupole_coupling_eQVzz/h_MHz": {"HSE06": -16.6, "DD-PBE0": -16.4, "r²SCAN": -16.2, "PBEsol": -15.6}, "η_in_HSE06": 0.45}, {"nucleus": "¹⁷O", "count": 1, "place_Å": "-2.19 5.28 -0.72", "from_the_nearest_atom_with_the_most_spin_Å": 4.56, "neighbours": "2 Hf at 2.03 to 2.14 Å and 1 Zr at 2.16 Å", "spin_on_each_atom": {"HSE06": 0.016, "DD-PBE0": 0.018, "r²SCAN": 0.025, "PBEsol": 0.037}, "spin_in_its_sphere_in_HSE06": {"p": 0.015}, "isotropic_a_MHz": {"HSE06": -2.95, "DD-PBE0": -2.89, "r²SCAN": -4.53, "PBEsol": -2.49}, "core's_part_of_a_in_HSE06_MHz": 2.42, "axial_b_MHz": {"HSE06": -2.97, "DD-PBE0": -3.25, "r²SCAN": -4.36, "PBEsol": -5.81}, "principal_values_in_HSE06_MHz": [-8.89, 0.07, -0.03], "axis_of_b_in_HSE06": "0.42 0.82 0.40", "quadrupole_coupling_eQVzz/h_MHz": {"HSE06": 1.58, "DD-PBE0": 1.5, "r²SCAN": 1.33, "PBEsol": 1.11}, "η_in_HSE06": 0.47}], "agreement_between_methods": {"about": "Each is against HSE06. The overlap is 1 − Σ|s − s′|/Σ(|s| + |s′|) over all atoms, and is 1 where their spins are the same. The counts and the mean are over the shells above that have a principal value of 5 MHz or more in HSE06, and the mean is of the changes' sizes, in the principal value whose axis lies nearest to that of HSE06's largest. DD-PBE0 has nearly HSE06's share of exact exchange in this host, so their agreement is little test.", "DD-PBE0": {"overlap_of_the_atoms'_spins": 0.99, "shells_with_the_same_sign_of_a": "7 of 7", "same_strongest_shell": true, "mean_change_in_the_largest_principal_value_percent": 4}, "r²SCAN": {"overlap_of_the_atoms'_spins": 0.96, "shells_with_the_same_sign_of_a": "7 of 7", "same_strongest_shell": true, "mean_change_in_the_largest_principal_value_percent": 16}, "PBEsol": {"overlap_of_the_atoms'_spins": 0.9, "shells_with_the_same_sign_of_a": "7 of 7", "same_strongest_shell": true, "mean_change_in_the_largest_principal_value_percent": 26}}, "host_crystal": {"space_group": "Pc", "primitive_cell_Å": ["0.0000 5.0511 0.0000", "-0.0077 0.0000 5.0781", "5.2654 0.0000 -0.0080"], "supercell_matrix": [[-2, 1, -1], [1, -2, -1], [-1, -2, 1]], "nearest_image_Å": 12.5}, "run_times": ["a rough start in PBEsol or PBEsol+U, an HSE06 relaxation, and the couplings in HSE06 and then in the three other methods, in VASP (144 atoms): 7,653 s on 16 vCPUs (Intel Xeon)."]}